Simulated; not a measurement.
{"subject": "A step of wet etching: the Si–O bond of Si(OH)₂F–OSi(OH)₃, attacked in water by two HF, with 3 further water molecules", "context": "The cluster is a free molecule that stands for one site of SiO₂, with no lattice to hold it. The etchant is met in concentrated HF. Clusters and etchants are crossed systematically, so this needn't be a workable etch, and one step's rate isn't a film's etch rate.", "cluster_smiles": "O[Si](O)(O)[O:2][Si:1](O)(O)F", "etchant_smiles": "[FH:3].F", "numbered_atoms": "1 is the centre, 2 leaves it, and 3 or an atom like it attacks. Protons on N, O, S and halogens are free to move, so the names are of the starting forms.", "total_charge": 0, "method": {"search": "A learned potential (OrbMol-v2), with a correction for the solvent that we fitted to DFT, searched at random for the complexes, intermediates and saddles, with protons passing directly or by way of the other molecules. It kept only paths on which the named etchant breaks the named bond, though a water may bind the centre too, and which leave the cluster's other bonds whole. So an attack by another of the molecules, on another bond or on a capping group may be faster. Most of that search ran on a quicker network that we taught to copy the potential, which then refined the lowest. All structures are closed shells, so no path by way of radicals, or of the solid's own electrons and holes, was searched.", "structures_and_vibrations": "B3LYP-D4 in PySCF, in a C-PCM continuum of water with SMD's radii (but at least 2 Å for metals), then converged the lowest candidates, followed each saddle downhill to both its ends by relaxations in short steps, and gave the vibrations, by differences of its forces. Its basis is def2-SVP on H to F, and def2-TZVP on heavier atoms without the main groups' f functions, with diffuse functions on N, chalcogens and halogens. Every structure, vibration and energy here is from DFT or beyond. ", "energies": "Final energies are single points by PySCF, in the def2-TZVPD basis with density fitting, in SMD's continuum of water at 25 °C, with SMD18's radii for Br and I and at least 2 Å for each metal. Elements past Kr have def2's scalar-relativistic core potentials, and there is no other relativity, no spin–orbit coupling and no counterpoise correction. The second continuum is C-PCM, with 1.2 times the van der Waals radii (1.32 Å for H, and at least 2.4 Å for metals) and no surface tensions. The values in a vacuum are on the same structures. There most ions with two or more negative charges don't bind their last electrons, which only the basis holds in. CCSD(T) is a composite estimate of its basis limit in a vacuum, with ωB97M-V's solvation energy added: Hartree–Fock in quadruple zeta, MP2's correlation extrapolated from triple and quadruple zeta (both by PySCF), and Psi4's DLPNO-CCSD(T) less its local MP2 in triple zeta, with its normal cut-offs, but for a tight one on pairs and looser ones on triples. The bases are jun-cc-pV(n+d)Z for H, B to F and Al to Cl, cc-pwCVnZ for the d block, and aug-cc-pwCVnZ less its highest diffuse shell for the heavier p block, with core potentials from Cu on. The d block's outer cores and the heavier p block's d shells are correlated, and other cores are frozen. On 14 small reactions of ours, the local approximation was 0.014 eV (0.6% of their mean size) from canonical CCSD(T) on average, and at most 0.04 eV (3%), and bound every complex a little too weakly.", "charges_and_bond_orders": "Charges, Wiberg's bond orders (both in intrinsic atomic orbitals) and frontier levels are ωB97M-V's in SMD. Atoms are numbered by their lines in that point's own structure, and angles are in degrees.", "free_energies": "A free energy adds to each method's energy the zero-point and thermal terms of a rigid rotor and harmonic oscillator, with Grimme's free-rotor entropy for soft modes, at 1 mol/L. Each state is the lowest arrangement that was found for it, with no symmetry number or entropy of conformers, so values are for one bond. Changes of conformer and of hydrogen bonds, the moves of protons away from an intermediate's centre or within the reactants' and products' complexes, and a metal's uptake of water are all taken to be fast.", "barriers_and_rates": "The barrier is the largest rise in free energy along the path, from the separate reactants, their complex, or any intermediate that is reached before that rise's top. B3LYP-D4, with estimated thermal terms, judges which minima off the path are so reached. But where such a minimum seemed deep enough to raise the barrier, and its way in lay within about 30 kJ/mol of that top, ωB97M-V at 25 °C settles it for all methods. Every method's barrier is along the path that is lowest by ωB97M-V, which needn't be its own lowest. Rates are Eyring's, with no tunnelling or recrossing. The continuum is that of pure water at 25 °C at every temperature, which is a rough stand-in for a hot or concentrated bath, and its own entropy is counted in the energy. Bringing molecules together costs a gas's entropy here, so a barrier from the separate reactants probably grows too fast with temperature, by roughly 15 kJ/mol in 100 K, and these rates give no reliable activation energy."}, "known_errors": "These calculations missed their check against measurements, in every method. On 31 measured rates of molecules in water, ωB97M-V's barriers are 13 kJ/mol (17%) off on average, which is over a hundredfold in rate. It orders 49 of 53 clearly different pairs of molecules' rates rightly, but its differences are about as far off as the measured ones are large. Against 19 etch rates of Si, Ge and their compounds, each taken as one site's barrier, it's 27 kJ/mol (30%) off, and orders only 16 of 21 clear pairs rightly, so it doesn't predict selectivities. Its 22 activation energies are 30 kJ/mol (51%) too low on average. No molecule tested an oxidation, fluoride's attack on Si, or any bond of Si or Ge but Si–O, and nothing tested HfO₂, ZrO₂, a low-k film or any III–V compound but AlN. For Si–O bonds, ωB97M-V's barriers are 13 kJ/mol (19%) too high on average for four methylsiloxanes with H₃O⁺ and OH⁻, but 30 (30%) too low against six etch rates of silica. In our own tests, three new searches in place of the one, with an earlier and less thorough way of following them up, moved 102 barriers by 4 kJ/mol (6%) on average, 13 of them by over 10, and by at most 26. Converging and vibrating the structures again in a triple-zeta basis on every atom moved 21 smaller cases' barriers by 1.2 kJ/mol (1.4%) on average, and by at most 4. The forces leave out the grid's response. Adding it, on a finer grid, moved 34 structures' free energies by 0.3 kJ/mol on average (0.4% of a typical barrier), and by at most 3.", "separate_reactants": {"about": "The zero of every level is the cluster alone at 1 mol/L, and the etchant together with its waters at 1 mol/L, each in the continuum. That leaves out the coming together of HF and HF from a dilute bath, whose free energy is +4 kJ/mol by ωB97M-V at 1 mol/L, from three waters round each.", "cluster": {"centre": "Si6", "centre's_charge": 2.04, "centre's_neighbours": [{"atoms": "Si6–O5", "group": "O(Si), which leaves", "length_ang": 1.609, "bond_order": 0.73, "charge": -1.03, "hydrogen_bonds_accepted": 0}, {"atoms": "Si6–O7", "group": "OH", "length_ang": 1.621, "bond_order": 0.78, "charge": -0.91, "hydrogen_bonds_accepted": 0, "angle_from_the_leaving_atom": 114}, {"atoms": "Si6–O8", "group": "OH", "length_ang": 1.618, "bond_order": 0.78, "charge": -0.91, "hydrogen_bonds_accepted": 0, "angle_from_the_leaving_atom": 109}, {"atoms": "Si6–F9", "group": "F", "length_ang": 1.608, "bond_order": 0.63, "charge": -0.58, "hydrogen_bonds_accepted": 0, "angle_from_the_leaving_atom": 106}], "highest_filled_eV": -11.588, "lowest_empty_eV": 0.46, "imaginary_modes_counted_as_real_per_cm": ["20i"]}, "etchant_with_its_waters": {"molecules": "2 HF + 3 H₂O", "highest_filled_eV": -11.835}}, "mechanism": "associative: the centre takes a new group, and the bond breaks afterwards", "lowest_path_found": [{"point": "the reactants' complex", "molecules": "Si₂H₅O₆F + HF₂⁻ + H₃O⁺ + 2 H₂O", "free_energy_at_25_C_kJ_per_mol": {"ωB97M-V": 21.4, "PBE0-D3(BJ)": 12.8, "r²SCAN-D4": 9.4, "LC-ωPBE-D3(BJ)": 22.1}, "energy_without_thermal_terms_by_ωB97M-V_kJ_per_mol": -57.7, "centre": "Si6", "centre's_charge": 2.01, "centre's_neighbours": [{"atoms": "Si6–O5", "group": "O(Si), which leaves", "length_ang": 1.618, "bond_order": 0.72, "charge": -1.02, "hydrogen_bonds_accepted": 0}, {"atoms": "Si6–O7", "group": "OH", "length_ang": 1.623, "bond_order": 0.77, "charge": -0.92, "hydrogen_bonds_accepted": 1, "angle_from_the_leaving_atom": 112}, {"atoms": "Si6–O8", "group": "OH", "length_ang": 1.61, "bond_order": 0.81, "charge": -0.93, "hydrogen_bonds_accepted": 0, "angle_from_the_leaving_atom": 113}, {"atoms": "Si6–F9", "group": "F", "length_ang": 1.608, "bond_order": 0.62, "charge": -0.59, "hydrogen_bonds_accepted": 0, "angle_from_the_leaving_atom": 107}]}, {"point": "saddle 1", "what": "Between the two ends of its descents, Si6–F10 forms and H21 moves from F11 to O14.", "unstable_mode_per_cm": "205i", "that_mode_mostly_changes": ["Si6–F10"], "free_energy_at_25_C_kJ_per_mol": {"ωB97M-V": 42.4, "PBE0-D3(BJ)": 39.9, "r²SCAN-D4": 30.2, "LC-ωPBE-D3(BJ)": 44.4, "ωB97M-V in C-PCM": 47.9}, "energy_without_thermal_terms_by_ωB97M-V_kJ_per_mol": -32.9, "centre": "Si6", "centre's_charge": 1.99, "centre's_neighbours": [{"atoms": "Si6–O5", "group": "O(Si), which leaves", "length_ang": 1.618, "bond_order": 0.7, "charge": -1.02, "hydrogen_bonds_accepted": 0}, {"atoms": "Si6–O7", "group": "OH", "length_ang": 1.632, "bond_order": 0.77, "charge": -0.91, "hydrogen_bonds_accepted": 0, "angle_from_the_leaving_atom": 117}, {"atoms": "Si6–O8", "group": "OH", "length_ang": 1.652, "bond_order": 0.71, "charge": -0.87, "hydrogen_bonds_accepted": 1, "angle_from_the_leaving_atom": 116}, {"atoms": "Si6–F9", "group": "F", "length_ang": 1.632, "bond_order": 0.57, "charge": -0.61, "hydrogen_bonds_accepted": 0, "angle_from_the_leaving_atom": 102}, {"atoms": "Si6–F10", "group": "F", "length_ang": 2.265, "bond_order": 0.19, "charge": -0.65, "hydrogen_bonds_accepted": 1, "angle_from_the_leaving_atom": 84}], "other_changing_bonds": [{"atoms": "F11–H21", "length_ang": 1.117, "bond_order": 0.43}, {"atoms": "O14–H21", "length_ang": 1.236, "bond_order": 0.39}]}, {"point": "intermediate 1", "what": "an adduct", "molecules": "Si₂H₅O₆F₂⁻ + F⁻ + 2 H₃O⁺ + H₂O", "free_energy_at_25_C_kJ_per_mol": {"ωB97M-V": 22.7, "PBE0-D3(BJ)": 21.3, "r²SCAN-D4": 11.9, "LC-ωPBE-D3(BJ)": 24.2, "ωB97M-V in C-PCM": 31.6}, "energy_without_thermal_terms_by_ωB97M-V_kJ_per_mol": -57.1, "centre": "Si6", "centre's_charge": 1.96, "centre's_neighbours": [{"atoms": "Si6–O5", "group": "O(Si), which leaves", "length_ang": 1.669, "bond_order": 0.64, "charge": -1.02, "hydrogen_bonds_accepted": 0}, {"atoms": "Si6–O7", "group": "OH", "length_ang": 1.661, "bond_order": 0.74, "charge": -0.91, "hydrogen_bonds_accepted": 0, "angle_from_the_leaving_atom": 120}, {"atoms": "Si6–O8", "group": "OH", "length_ang": 1.69, "bond_order": 0.66, "charge": -0.88, "hydrogen_bonds_accepted": 1, "angle_from_the_leaving_atom": 116}, {"atoms": "Si6–F9", "group": "F", "length_ang": 1.731, "bond_order": 0.45, "charge": -0.6, "hydrogen_bonds_accepted": 1, "angle_from_the_leaving_atom": 90}, {"atoms": "Si6–F11", "group": "F", "length_ang": 1.724, "bond_order": 0.49, "charge": -0.65, "hydrogen_bonds_accepted": 0, "angle_from_the_leaving_atom": 92}]}, {"point": "saddle 2", "what": "Between the two ends of its descents, H22 moves from O13 to O5.", "unstable_mode_per_cm": "293i", "that_mode_mostly_changes": ["O13–H22", "O5–H22"], "free_energy_at_25_C_kJ_per_mol": {"ωB97M-V": 40.5, "PBE0-D3(BJ)": 38.7, "r²SCAN-D4": 25.4, "LC-ωPBE-D3(BJ)": 42.3, "ωB97M-V in C-PCM": 49.7}, "energy_without_thermal_terms_by_ωB97M-V_kJ_per_mol": -39.4, "centre": "Si6", "centre's_charge": 1.98, "centre's_neighbours": [{"atoms": "Si6–O5", "group": "OH(Si), which leaves", "length_ang": 1.886, "bond_order": 0.4, "charge": -0.9, "hydrogen_bonds_accepted": 0}, {"atoms": "Si6–O7", "group": "OH", "length_ang": 1.672, "bond_order": 0.68, "charge": -0.86, "hydrogen_bonds_accepted": 1, "angle_from_the_leaving_atom": 86}, {"atoms": "Si6–O8", "group": "OH", "length_ang": 1.648, "bond_order": 0.75, "charge": -0.91, "hydrogen_bonds_accepted": 0, "angle_from_the_leaving_atom": 90}, {"atoms": "Si6–F9", "group": "F", "length_ang": 1.672, "bond_order": 0.54, "charge": -0.63, "hydrogen_bonds_accepted": 0, "angle_from_the_leaving_atom": 178}, {"atoms": "Si6–F10", "group": "F", "length_ang": 1.636, "bond_order": 0.58, "charge": -0.59, "hydrogen_bonds_accepted": 0, "angle_from_the_leaving_atom": 86}], "other_changing_bonds": [{"atoms": "O5–H22", "length_ang": 1.141, "bond_order": 0.48}, {"atoms": "O13–H22", "length_ang": 1.288, "bond_order": 0.35}]}, {"point": "intermediate 2", "what": "an adduct", "molecules": "Si₂H₆O₆F₂ + F⁻ + H₃O⁺ + 2 H₂O", "free_energy_at_25_C_kJ_per_mol": {"ωB97M-V": 39.0, "PBE0-D3(BJ)": 39.0, "r²SCAN-D4": 26.4, "LC-ωPBE-D3(BJ)": 42.3, "ωB97M-V in C-PCM": 46.6}, "energy_without_thermal_terms_by_ωB97M-V_kJ_per_mol": -42.5, "centre": "Si6", "centre's_charge": 1.99, "centre's_neighbours": [{"atoms": "Si6–O5", "group": "OH(Si), which leaves", "length_ang": 1.926, "bond_order": 0.37, "charge": -0.88, "hydrogen_bonds_accepted": 0}, {"atoms": "Si6–O7", "group": "OH", "length_ang": 1.667, "bond_order": 0.69, "charge": -0.87, "hydrogen_bonds_accepted": 1, "angle_from_the_leaving_atom": 86}, {"atoms": "Si6–O8", "group": "OH", "length_ang": 1.643, "bond_order": 0.76, "charge": -0.91, "hydrogen_bonds_accepted": 0, "angle_from_the_leaving_atom": 89}, {"atoms": "Si6–F9", "group": "F", "length_ang": 1.665, "bond_order": 0.55, "charge": -0.63, "hydrogen_bonds_accepted": 0, "angle_from_the_leaving_atom": 177}, {"atoms": "Si6–F10", "group": "F", "length_ang": 1.632, "bond_order": 0.58, "charge": -0.58, "hydrogen_bonds_accepted": 0, "angle_from_the_leaving_atom": 85}]}, {"point": "saddle 3", "what": "Between the two ends of its descents, Si6–O5 breaks.", "unstable_mode_per_cm": "117i", "that_mode_mostly_changes": ["O5–Si6"], "free_energy_at_25_C_kJ_per_mol": {"ωB97M-V": 38.1, "PBE0-D3(BJ)": 41.3, "r²SCAN-D4": 29.9, "LC-ωPBE-D3(BJ)": 45.7, "ωB97M-V in C-PCM": 43.0}, "energy_without_thermal_terms_by_ωB97M-V_kJ_per_mol": -39.8, "note": "By ωB97M-V, with the thermal terms, it lies under a neighbouring minimum, and so is no barrier from that side.", "centre": "Si6", "centre's_charge": 2.02, "centre's_neighbours": [{"atoms": "Si6–O5", "group": "OH(Si), which leaves", "length_ang": 2.265, "bond_order": 0.21, "charge": -0.89, "hydrogen_bonds_accepted": 0}, {"atoms": "Si6–O7", "group": "OH", "length_ang": 1.644, "bond_order": 0.72, "charge": -0.87, "hydrogen_bonds_accepted": 1, "angle_from_the_leaving_atom": 81}, {"atoms": "Si6–O8", "group": "OH", "length_ang": 1.624, "bond_order": 0.79, "charge": -0.9, "hydrogen_bonds_accepted": 0, "angle_from_the_leaving_atom": 83}, {"atoms": "Si6–F9", "group": "F", "length_ang": 1.629, "bond_order": 0.59, "charge": -0.61, "hydrogen_bonds_accepted": 0, "angle_from_the_leaving_atom": 178}, {"atoms": "Si6–F10", "group": "F", "length_ang": 1.61, "bond_order": 0.61, "charge": -0.57, "hydrogen_bonds_accepted": 0, "angle_from_the_leaving_atom": 80}]}, {"point": "the products' complex", "molecules": "SiH₂O₂F₃⁻ + SiH₄O₄ + H₃O⁺ + 2 H₂O", "free_energy_at_25_C_kJ_per_mol": {"ωB97M-V": 3.5, "PBE0-D3(BJ)": 5.7, "r²SCAN-D4": -4.0, "LC-ωPBE-D3(BJ)": 11.0, "ωB97M-V in C-PCM": 12.9}, "energy_without_thermal_terms_by_ωB97M-V_kJ_per_mol": -81.3, "centre": "Si6", "centre's_charge": 2.01, "centre's_neighbours": [{"atoms": "Si6–O5", "group": "OH(Si), which leaves", "length_ang": 3.823, "bond_order": 0, "charge": -0.9, "hydrogen_bonds_accepted": 1}, {"atoms": "Si6–O7", "group": "OH", "length_ang": 1.675, "bond_order": 0.68, "charge": -0.88, "hydrogen_bonds_accepted": 1}, {"atoms": "Si6–O8", "group": "OH", "length_ang": 1.671, "bond_order": 0.69, "charge": -0.88, "hydrogen_bonds_accepted": 1}, {"atoms": "Si6–F9", "group": "F", "length_ang": 1.732, "bond_order": 0.47, "charge": -0.61, "hydrogen_bonds_accepted": 1}, {"atoms": "Si6–F10", "group": "F", "length_ang": 1.635, "bond_order": 0.6, "charge": -0.6, "hydrogen_bonds_accepted": 0}, {"atoms": "Si6–F11", "group": "F", "length_ang": 1.689, "bond_order": 0.52, "charge": -0.65, "hydrogen_bonds_accepted": 0}], "imaginary_modes_counted_as_real_per_cm": ["4i"]}], "barrier": {"at_25_C_kJ_per_mol": {"ωB97M-V": 42.4, "PBE0-D3(BJ)": 41.3, "r²SCAN-D4": 30.2, "LC-ωPBE-D3(BJ)": 45.7, "ωB97M-V in C-PCM": 49.7}, "range_over_the_methods_kJ_per_mol": 19.5, "that_range_as_percent_of_ωB97M-V's_barrier": 46, "by_ωB97M-V_it_runs": "from the separate reactants to saddle 1", "its_parts_by_ωB97M-V_kJ_per_mol": {"energy_in_a_vacuum": -28.5, "the_continuum": -4.3, "zero_point_energy": 12.0, "thermal_enthalpy": -5.7, "minus_T_times_entropy": 69.0}, "the_same_rise_by_the_structures'_B3LYP-D4_kJ_per_mol": 33.3}, "rates": [{"celsius": 25, "barrier_by_ωB97M-V_kJ_per_mol": 42.4, "log10_of_the_rate_per_second_with_1_mol_per_L_of_etchant_with_its_parts_together": {"ωB97M-V": 5.4, "PBE0-D3(BJ)": 5.6, "r²SCAN-D4": 7.5, "LC-ωPBE-D3(BJ)": 4.8, "ωB97M-V in C-PCM": 4.1}}, {"celsius": 80, "barrier_by_ωB97M-V_kJ_per_mol": 55.3, "log10_of_the_rate_per_second_with_1_mol_per_L_of_etchant_with_its_parts_together": {"ωB97M-V": 4.7, "PBE0-D3(BJ)": 4.9, "r²SCAN-D4": 6.5, "LC-ωPBE-D3(BJ)": 4.3, "ωB97M-V in C-PCM": 3.5}}], "another_path": {"mechanism": "associative: the centre takes a new group, and the bond breaks afterwards", "points": ["the reactants' complex", "saddle 1", "intermediate 1", {"point": "saddle 4", "what": "Between the two ends of its descents, Si6–O5 breaks and H22 moves from F11 to O5.", "unstable_mode_per_cm": "90i", "that_mode_mostly_changes": ["F11–H22", "O5–Si6", "O5–H22"], "free_energy_at_25_C_kJ_per_mol": {"ωB97M-V": 46.8, "PBE0-D3(BJ)": 48.6, "r²SCAN-D4": 37.5, "LC-ωPBE-D3(BJ)": 52.1, "ωB97M-V in C-PCM": 55.4}, "energy_without_thermal_terms_by_ωB97M-V_kJ_per_mol": -34.1, "centre": "Si6", "centre's_charge": 1.98, "centre's_neighbours": [{"atoms": "Si6–O5", "group": "OH(Si), which leaves", "length_ang": 2.032, "bond_order": 0.31, "charge": -0.91, "hydrogen_bonds_accepted": 0}, {"atoms": "Si6–O7", "group": "OH", "length_ang": 1.646, "bond_order": 0.75, "charge": -0.91, "hydrogen_bonds_accepted": 0, "angle_from_the_leaving_atom": 86}, {"atoms": "Si6–O8", "group": "OH", "length_ang": 1.633, "bond_order": 0.77, "charge": -0.93, "hydrogen_bonds_accepted": 0, "angle_from_the_leaving_atom": 89}, {"atoms": "Si6–F9", "group": "F", "length_ang": 1.657, "bond_order": 0.55, "charge": -0.63, "hydrogen_bonds_accepted": 0, "angle_from_the_leaving_atom": 176}, {"atoms": "Si6–F10", "group": "F", "length_ang": 1.634, "bond_order": 0.58, "charge": -0.59, "hydrogen_bonds_accepted": 0, "angle_from_the_leaving_atom": 83}], "other_changing_bonds": [{"atoms": "O5–H22", "length_ang": 1.104, "bond_order": 0.52}, {"atoms": "F11–H22", "length_ang": 1.269, "bond_order": 0.3}]}, "the products' complex"], "barrier_at_25_C_kJ_per_mol": {"ωB97M-V": 46.8, "PBE0-D3(BJ)": 48.6, "r²SCAN-D4": 37.5, "LC-ωPBE-D3(BJ)": 52.1, "ωB97M-V in C-PCM": 55.4}}, "other_minima": [{"point": "intermediate 3", "what": "an adduct", "molecules": "Si₂H₆O₆F₂ + HF + 3 H₂O", "free_energy_at_25_C_kJ_per_mol": {"ωB97M-V": 18.0, "PBE0-D3(BJ)": 21.6, "r²SCAN-D4": 12.0, "LC-ωPBE-D3(BJ)": 24.1, "ωB97M-V in C-PCM": 24.4}, "energy_without_thermal_terms_by_ωB97M-V_kJ_per_mol": -63.8, "centre": "Si6", "centre's_charge": 1.99, "centre's_neighbours": [{"atoms": "Si6–O5", "group": "O(Si), which leaves", "length_ang": 1.639, "bond_order": 0.68, "charge": -1.03, "hydrogen_bonds_accepted": 0}, {"atoms": "Si6–O7", "group": "OH", "length_ang": 1.646, "bond_order": 0.75, "charge": -0.91, "hydrogen_bonds_accepted": 0, "angle_from_the_leaving_atom": 121}, {"atoms": "Si6–O8", "group": "OH₂", "length_ang": 1.94, "bond_order": 0.38, "charge": -0.72, "hydrogen_bonds_accepted": 0, "angle_from_the_leaving_atom": 88}, {"atoms": "Si6–F9", "group": "F", "length_ang": 1.629, "bond_order": 0.6, "charge": -0.6, "hydrogen_bonds_accepted": 0, "angle_from_the_leaving_atom": 117}, {"atoms": "Si6–F11", "group": "F", "length_ang": 1.669, "bond_order": 0.54, "charge": -0.63, "hydrogen_bonds_accepted": 0, "angle_from_the_leaving_atom": 95}]}], "ways_into_side_wells": [{"from": "intermediate 1", "to": "intermediate 3", "point": "saddle 5", "what": "Between the two ends of its descents, H22 moves from O12 to O8.", "unstable_mode_per_cm": "437i", "that_mode_mostly_changes": ["O12–H22", "O8–H22"], "free_energy_at_25_C_kJ_per_mol": {"ωB97M-V": 30.1, "PBE0-D3(BJ)": 27.6, "r²SCAN-D4": 15.6, "LC-ωPBE-D3(BJ)": 31.4, "ωB97M-V in C-PCM": 44.1}, "energy_without_thermal_terms_by_ωB97M-V_kJ_per_mol": -51.8, "centre": "Si6", "centre's_charge": 1.97, "centre's_neighbours": [{"atoms": "Si6–O5", "group": "O(Si), which leaves", "length_ang": 1.663, "bond_order": 0.66, "charge": -1.02, "hydrogen_bonds_accepted": 0}, {"atoms": "Si6–O7", "group": "OH", "length_ang": 1.661, "bond_order": 0.74, "charge": -0.91, "hydrogen_bonds_accepted": 0, "angle_from_the_leaving_atom": 121}, {"atoms": "Si6–O8", "group": "OH₂", "length_ang": 1.724, "bond_order": 0.57, "charge": -0.77, "hydrogen_bonds_accepted": 0, "angle_from_the_leaving_atom": 115}, {"atoms": "Si6–F9", "group": "F", "length_ang": 1.736, "bond_order": 0.47, "charge": -0.64, "hydrogen_bonds_accepted": 1, "angle_from_the_leaving_atom": 92}, {"atoms": "Si6–F10", "group": "F", "length_ang": 1.684, "bond_order": 0.51, "charge": -0.65, "hydrogen_bonds_accepted": 0, "angle_from_the_leaving_atom": 92}], "other_changing_bonds": [{"atoms": "O8–H22", "length_ang": 1.176, "bond_order": 0.44}, {"atoms": "O12–H22", "length_ang": 1.239, "bond_order": 0.39}]}, {"from": "intermediate 3", "to": "an adduct", "point": "saddle 6", "what": "Between the two ends of its descents, Si6–F11 forms and H19 moves from F11 to O14.", "unstable_mode_per_cm": "95i", "that_mode_mostly_changes": ["Si6–F11"], "free_energy_at_25_C_kJ_per_mol": {"ωB97M-V": 51.2, "PBE0-D3(BJ)": 61.2, "r²SCAN-D4": 47.9, "LC-ωPBE-D3(BJ)": 60.1, "ωB97M-V in C-PCM": 52.1}, "energy_without_thermal_terms_by_ωB97M-V_kJ_per_mol": -25.9, "centre": "Si6", "centre's_charge": 1.96, "centre's_neighbours": [{"atoms": "Si6–O5", "group": "O(Si), which leaves", "length_ang": 1.667, "bond_order": 0.62, "charge": -1.03, "hydrogen_bonds_accepted": 0}, {"atoms": "Si6–O7", "group": "OH", "length_ang": 1.687, "bond_order": 0.65, "charge": -0.89, "hydrogen_bonds_accepted": 1, "angle_from_the_leaving_atom": 99}, {"atoms": "Si6–O8", "group": "OH₂", "length_ang": 1.866, "bond_order": 0.42, "charge": -0.69, "hydrogen_bonds_accepted": 0, "angle_from_the_leaving_atom": 85}, {"atoms": "Si6–F9", "group": "F", "length_ang": 1.665, "bond_order": 0.56, "charge": -0.62, "hydrogen_bonds_accepted": 0, "angle_from_the_leaving_atom": 94}, {"atoms": "Si6–F10", "group": "F", "length_ang": 1.662, "bond_order": 0.56, "charge": -0.62, "hydrogen_bonds_accepted": 0, "angle_from_the_leaving_atom": 160}, {"atoms": "Si6–F11", "group": "FH", "length_ang": 2.271, "bond_order": 0.18, "charge": -0.52, "hydrogen_bonds_accepted": 0, "angle_from_the_leaving_atom": 83}], "other_changing_bonds": [{"atoms": "F11–H19", "length_ang": 1.05, "bond_order": 0.5}, {"atoms": "O14–H19", "length_ang": 1.337, "bond_order": 0.31}], "other_imaginary_modes_counted_as_real_per_cm": ["13i"]}, {"from": "an adduct", "to": "an adduct", "point": "saddle 7", "what": "Between the two ends of its descents, H23 moves from O13 to O5.", "unstable_mode_per_cm": "445i", "that_mode_mostly_changes": ["O13–H23", "O5–H23"], "free_energy_at_25_C_kJ_per_mol": {"ωB97M-V": 21.2, "PBE0-D3(BJ)": 32.3, "r²SCAN-D4": 15.8, "LC-ωPBE-D3(BJ)": 29.0, "ωB97M-V in C-PCM": 28.3}, "energy_without_thermal_terms_by_ωB97M-V_kJ_per_mol": -61.2, "centre": "Si6", "centre's_charge": 1.95, "centre's_neighbours": [{"atoms": "Si6–O5", "group": "OH(Si), which leaves", "length_ang": 1.857, "bond_order": 0.42, "charge": -0.91, "hydrogen_bonds_accepted": 0}, {"atoms": "Si6–O7", "group": "OH", "length_ang": 1.724, "bond_order": 0.61, "charge": -0.9, "hydrogen_bonds_accepted": 1, "angle_from_the_leaving_atom": 90}, {"atoms": "Si6–O8", "group": "OH₂", "length_ang": 1.931, "bond_order": 0.38, "charge": -0.68, "hydrogen_bonds_accepted": 0, "angle_from_the_leaving_atom": 86}, {"atoms": "Si6–F9", "group": "F", "length_ang": 1.678, "bond_order": 0.54, "charge": -0.64, "hydrogen_bonds_accepted": 0, "angle_from_the_leaving_atom": 175}, {"atoms": "Si6–F10", "group": "F", "length_ang": 1.678, "bond_order": 0.52, "charge": -0.64, "hydrogen_bonds_accepted": 0, "angle_from_the_leaving_atom": 87}, {"atoms": "Si6–F11", "group": "F", "length_ang": 1.686, "bond_order": 0.51, "charge": -0.64, "hydrogen_bonds_accepted": 0, "angle_from_the_leaving_atom": 88}], "other_changing_bonds": [{"atoms": "O5–H23", "length_ang": 1.174, "bond_order": 0.44}, {"atoms": "O13–H23", "length_ang": 1.244, "bond_order": 0.38}]}, {"from": "an adduct", "to": "an adduct", "point": "saddle 8", "what": "Between the two ends of its descents, H20 moves from O5 to O14 and H23 moves from O14 to O7.", "unstable_mode_per_cm": "455i", "that_mode_mostly_changes": ["O14–H20", "O5–H20"], "free_energy_at_25_C_kJ_per_mol": {"ωB97M-V": 24.7, "PBE0-D3(BJ)": 38.4, "r²SCAN-D4": 21.0, "LC-ωPBE-D3(BJ)": 34.0, "ωB97M-V in C-PCM": 33.0}, "energy_without_thermal_terms_by_ωB97M-V_kJ_per_mol": -57.4, "centre": "Si6", "centre's_charge": 1.95, "centre's_neighbours": [{"atoms": "Si6–O5", "group": "OH(Si), which leaves", "length_ang": 1.84, "bond_order": 0.44, "charge": -0.92, "hydrogen_bonds_accepted": 0}, {"atoms": "Si6–O7", "group": "OH", "length_ang": 1.716, "bond_order": 0.62, "charge": -0.94, "hydrogen_bonds_accepted": 0, "angle_from_the_leaving_atom": 87}, {"atoms": "Si6–O8", "group": "OH₂", "length_ang": 1.925, "bond_order": 0.38, "charge": -0.7, "hydrogen_bonds_accepted": 0, "angle_from_the_leaving_atom": 87}, {"atoms": "Si6–F9", "group": "F", "length_ang": 1.7, "bond_order": 0.51, "charge": -0.62, "hydrogen_bonds_accepted": 1, "angle_from_the_leaving_atom": 91}, {"atoms": "Si6–F10", "group": "F", "length_ang": 1.681, "bond_order": 0.54, "charge": -0.64, "hydrogen_bonds_accepted": 0, "angle_from_the_leaving_atom": 176}, {"atoms": "Si6–F11", "group": "F", "length_ang": 1.689, "bond_order": 0.51, "charge": -0.63, "hydrogen_bonds_accepted": 0, "angle_from_the_leaving_atom": 88}], "other_changing_bonds": [{"atoms": "O5–H20", "length_ang": 1.203, "bond_order": 0.41}, {"atoms": "O14–H20", "length_ang": 1.21, "bond_order": 0.41}]}], "net_reaction": {"about": "That bond's reaction with the neutral reagent, between separate molecules in the continuum with no explicit water, each at 1 mol/L but for water, which is pure. Against eight measured equilibria, ωB97M-V's net reactions are 28 kJ/mol (109%) too favourable for the four in which HF replaces a borate's OH, and 6 (47%) off on average for the rest. Against the NBS tables (Wagman et al., J. Phys. Chem. Ref. Data 11, Suppl. 2, 1982), ωB97M-V in SMD hydrates a lone HF 14 kJ/mol (43%) too weakly, and a water 4 kJ/mol (16%) too strongly, which by itself makes the side with HF too high.", "smiles": "F + O[Si](O)(O)O[Si](O)(O)F >> O[Si](O)(F)F + O[Si](O)(O)O", "free_energy_at_25_C_kJ_per_mol": {"ωB97M-V": -26.9, "PBE0-D3(BJ)": -25.4, "r²SCAN-D4": -29.9, "LC-ωPBE-D3(BJ)": -23.7, "CCSD(T)": -26.3, "ωB97M-V in C-PCM": -23.3}, "energy_without_thermal_terms_by_ωB97M-V_kJ_per_mol": -18.4}, "other_saddles_or_held_points": {"about": "These are the structures' own B3LYP-D4 energies, with no thermal terms, above the reactants' complex. None is on the paths above.", "list": [{"between": ["the products' complex", "an adduct"], "is_a_saddle": true, "energy_kJ_per_mol": 38.8, "changing_bonds_ang": ["O–Si 2.72"]}]}, "starts_in_the_search": 10047, "series": ["Si–OSi(OH)₃, with OH or F on the centre, in which what changes is the number of F groups on the centre", "M(OH)₂F–OM(OH)₃, in which what changes is the element M", "Si(OH)₂F–OSi(OH)₃ with each etchant"], "structures_ang": {"the separate cluster": ["O -1.373 -2.008 1.056", "Si -1.193 -0.834 -0.059", "O -0.459 -1.336 -1.431", "O -2.723 -0.322 -0.278", "O -0.245 0.373 0.488", "Si 1.176 1.127 0.499", "O 1.483 1.993 -0.837", "O 2.341 0.025 0.709", "F 1.125 2.130 1.755", "H -0.593 -2.498 1.358", "H -0.848 -2.066 -1.935", "H -2.898 0.391 -0.910", "H 0.929 2.752 -1.075", "H 3.277 0.275 0.660"], "the reactants' complex": ["O -0.132 1.740 1.270", "Si -1.645 1.194 0.907", "O -2.293 1.895 -0.401", "O -2.572 1.510 2.206", "O -1.432 -0.403 0.687", "Si -1.143 -1.689 -0.252", "O -0.506 -1.253 -1.679", "O -0.240 -2.800 0.485", "F -2.557 -2.405 -0.523", "F 0.877 2.018 -2.897", "F -1.223 1.042 -2.610", "O 2.089 0.409 0.819", "O 2.064 -0.114 -1.629", "O 1.838 -1.925 1.998", "H 0.006 2.682 1.456", "H -1.931 1.635 -1.293", "H -3.537 1.445 2.137", "H -0.832 -0.410 -2.111", "H 0.532 -2.524 1.039", "H 1.810 0.706 -2.108", "H -0.064 1.611 -2.786", "H 2.022 -0.472 1.307", "H 1.251 0.931 1.017", "H 2.096 0.201 -0.219", "H 1.269 -0.685 -1.718", "H 1.613 -1.867 2.942", "H 2.640 -2.473 1.957"], "saddle 1": ["O -1.834 -2.090 -2.499", "Si -0.698 -1.356 -1.588", "O 0.420 -2.433 -1.020", "O -0.064 -0.250 -2.586", "O -1.288 -0.735 -0.222", "Si -1.910 0.323 0.833", "O -3.057 -0.243 1.847", "O -0.911 1.552 1.302", "F -2.873 1.221 -0.132", "F -0.592 -0.758 2.324", "F 1.637 1.521 -1.551", "O 1.393 -1.647 1.335", "O 2.852 0.345 0.589", "O 0.219 3.099 -0.537", "H -2.308 -2.854 -2.137", "H 0.962 -2.940 -1.645", "H 0.595 0.395 -2.236", "H -2.707 -0.810 2.552", "H -0.246 1.277 1.954", "H 1.101 -2.055 0.472", "H 0.987 2.296 -1.079", "H 0.496 -1.255 1.803", "H 1.977 -0.849 1.073", "H 2.920 1.041 1.262", "H 2.436 0.777 -0.190", "H 0.721 3.825 -0.130", "H -0.229 2.602 0.207"], "intermediate 1": ["O 2.176 -1.183 0.954", "Si 1.767 -0.327 -0.382", "O 3.161 0.257 -0.998", "O 0.975 -1.256 -1.496", "O 0.694 0.759 0.116", "Si -0.211 2.033 -0.473", "O 0.025 3.571 0.110", "O -1.429 1.622 -1.569", "F -1.359 1.785 0.798", "F -2.642 -1.892 0.276", "F 0.893 2.295 -1.771", "O -1.796 -0.432 2.050", "O -1.678 -1.029 -1.708", "O 0.373 -1.351 3.023", "H 2.886 -1.841 0.921", "H 3.111 0.823 -1.784", "H 1.457 -1.924 -2.008", "H 0.664 4.086 -0.403", "H -1.183 1.803 -2.490", "H -2.158 -1.078 1.318", "H -1.717 -0.026 -1.661", "H -0.917 -0.817 2.434", "H -1.587 0.433 1.594", "H -2.139 -1.441 -0.783", "H -0.703 -1.241 -1.684", "H 0.278 -2.276 3.300", "H 1.061 -1.355 2.315"], "saddle 2": ["O 0.790 2.644 -1.605", "Si 0.880 1.290 -0.710", "O 2.043 0.400 -1.382", "O 1.139 1.569 0.895", "O -0.554 0.450 -0.701", "Si -2.313 1.007 -0.308", "O -2.212 0.015 1.034", "O -2.813 0.472 -1.784", "F -3.846 1.545 0.086", "F -1.695 2.516 -0.170", "F 0.905 -2.394 1.362", "O 3.087 -1.545 0.079", "O -0.389 -1.969 -0.822", "O 0.015 -0.409 2.341", "H 0.066 3.262 -1.420", "H 2.454 -0.351 -0.858", "H 1.928 2.056 1.181", "H -3.016 -0.010 1.578", "H -0.892 -0.295 1.909", "H -2.129 0.113 -2.366", "H 3.436 -2.277 -0.453", "H -0.464 -0.684 -0.787", "H 2.328 -1.929 0.584", "H 0.144 -2.250 -1.584", "H 0.119 -2.244 -0.001", "H 0.550 0.347 1.974", "H 0.439 -1.329 1.929"], "intermediate 2": ["O 0.752 2.662 -1.565", "Si 0.867 1.290 -0.706", "O 2.032 0.428 -1.404", "O 1.109 1.528 0.905", "O -0.567 0.434 -0.727", "Si -2.365 0.975 -0.298", "O -2.241 -0.085 0.982", "O -2.844 0.512 -1.800", "F -3.891 1.493 0.122", "F -1.725 2.462 -0.098", "F 0.949 -2.453 1.289", "O 3.072 -1.599 -0.083", "O -0.378 -2.031 -0.946", "O 0.011 -0.521 2.285", "H 0.034 3.278 -1.353", "H 2.452 -0.337 -0.905", "H 1.878 2.032 1.214", "H -3.039 -0.151 1.531", "H -0.892 -0.410 1.856", "H -2.157 0.189 -2.401", "H 2.346 -1.947 0.491", "H -0.474 -0.624 -0.856", "H 3.776 -1.331 0.527", "H 0.163 -2.294 -1.708", "H 0.130 -2.313 -0.139", "H 0.532 0.255 1.946", "H 0.467 -1.444 1.841"], "saddle 3": ["O 0.775 2.657 -1.587", "Si 0.913 1.267 -0.750", "O 2.154 0.478 -1.420", "O 1.131 1.519 0.869", "O -0.484 0.399 -0.815", "Si -2.573 1.055 -0.235", "O -2.331 -0.089 0.921", "O -2.906 0.667 -1.776", "F -4.057 1.574 0.191", "F -1.774 2.431 0.015", "F 0.976 -2.419 1.387", "O 3.098 -1.607 -0.072", "O -0.341 -2.173 -0.947", "O -0.019 -0.476 2.265", "H 0.034 3.246 -1.381", "H 2.540 -0.302 -0.925", "H 1.902 2.018 1.180", "H -3.095 -0.272 1.494", "H -0.909 -0.390 1.827", "H -2.165 0.370 -2.325", "H 2.374 -1.926 0.517", "H -0.418 -0.614 -0.904", "H 3.826 -1.370 0.523", "H 0.214 -2.482 -1.679", "H 0.156 -2.403 -0.127", "H 0.499 0.292 1.904", "H 0.479 -1.449 1.848"], "the products' complex": ["O 2.010 0.061 1.966", "Si 1.307 -1.308 1.454", "O 1.684 -1.700 -0.106", "O 1.841 -2.563 2.348", "O -0.324 -1.176 1.476", "Si -0.690 2.520 0.569", "O 0.920 2.282 0.963", "O -1.467 1.625 -0.609", "F -1.096 1.343 1.772", "F -1.546 3.625 1.418", "F -0.299 3.687 -0.588", "O 0.006 -1.521 -2.128", "O -2.014 -1.787 -0.599", "O -0.080 0.916 -2.818", "H 1.649 0.922 1.622", "H 2.595 -1.955 -0.324", "H 1.811 -2.502 3.315", "H 1.545 2.811 0.444", "H -1.870 0.794 -0.313", "H -0.634 1.283 -2.081", "H -0.688 -0.281 1.672", "H -0.869 -1.673 -1.604", "H 0.722 -1.584 -1.426", "H -1.496 -1.692 0.236", "H -2.421 -2.666 -0.564", "H -0.581 1.075 -3.634", "H -0.014 -0.535 -2.463"], "saddle 4": ["O 1.266 1.493 -0.162", "Si 1.252 0.277 0.934", "O 2.151 -0.942 0.314", "O 1.908 0.667 2.370", "O -0.324 -0.164 1.057", "Si -1.866 0.836 1.925", "O -2.119 -0.527 2.811", "O -2.493 1.093 0.439", "F -3.053 1.673 2.721", "F -0.683 1.855 2.409", "F -1.057 -2.096 -0.108", "O -0.889 1.174 -1.840", "O 2.034 -1.644 -2.364", "O -0.516 -1.334 -2.372", "H 2.087 1.971 -0.356", "H 2.382 -1.704 0.869", "H 1.417 1.279 2.941", "H -1.504 -1.261 2.671", "H 0.501 -1.454 -2.447", "H -1.933 1.006 -0.362", "H -0.060 1.478 -1.404", "H -0.657 -1.073 0.527", "H -1.119 1.840 -2.506", "H 2.213 -1.381 -1.432", "H 2.516 -1.004 -2.912", "H -0.676 -0.335 -2.282", "H -0.778 -1.723 -1.442"], "intermediate 3": ["O -0.087 3.419 -0.820", "Si -0.204 1.795 -0.936", "O 0.979 1.383 -1.967", "O -1.708 1.350 -1.470", "O -0.033 0.999 0.456", "Si -0.635 0.566 1.918", "O 0.206 0.866 3.300", "O 0.356 -1.094 1.746", "F -1.937 -0.413 1.927", "F -0.492 -2.336 -0.463", "F -1.582 1.926 2.110", "O 1.730 -1.187 -1.602", "O -2.403 -1.234 -1.294", "O 2.793 -0.691 0.895", "H -0.765 3.904 -0.326", "H 1.290 0.442 -1.929", "H -2.055 1.754 -2.281", "H 0.843 0.199 3.592", "H 0.003 -1.650 1.008", "H 1.331 -0.954 1.504", "H 2.599 -0.899 -0.050", "H 2.123 -1.706 -2.320", "H 0.939 -1.689 -1.304", "H -1.395 -1.824 -0.840", "H -2.204 -0.258 -1.361", "H -3.141 -1.320 -0.669", "H 3.449 -1.348 1.175"], "saddle 5": ["O -1.232 0.933 1.542", "Si -1.067 -0.673 1.945", "O -2.214 -1.174 2.991", "O 0.387 -0.837 2.652", "O -1.259 -1.554 0.605", "Si -1.184 -1.404 -1.049", "O -2.384 -2.026 -2.014", "O 0.204 -0.578 -1.653", "F -1.983 0.136 -1.011", "F -0.311 -2.835 -1.210", "F 2.409 0.211 1.286", "O 2.404 -1.155 -0.850", "O 1.023 2.121 0.808", "O 0.471 2.105 -1.772", "H -1.764 1.070 0.733", "H -2.210 -0.828 3.896", "H 1.190 -0.494 2.183", "H -3.114 -1.411 -2.180", "H 0.178 0.412 -1.731", "H 2.486 -0.616 0.003", "H 1.702 1.314 0.996", "H 1.285 -0.887 -1.311", "H 3.096 -0.839 -1.454", "H 0.886 2.183 -0.189", "H 0.143 1.792 1.164", "H 1.164 2.379 -2.396", "H -0.304 2.653 -1.985"], "saddle 6": ["O 2.201 0.491 -1.120", "Si 0.754 1.197 -0.749", "O -0.053 1.636 -2.088", "O 0.983 2.542 0.176", "O 0.023 0.141 0.193", "Si -1.196 -0.918 0.610", "O -1.327 -1.766 -0.842", "O 0.165 -1.949 1.363", "F -2.404 0.211 0.415", "F -2.193 -1.864 1.545", "F -1.004 0.119 2.622", "O 2.418 -1.963 0.119", "O -1.285 -0.448 -3.220", "O -0.271 2.390 2.563", "H 2.755 0.848 -1.829", "H -0.513 0.912 -2.600", "H 1.353 3.354 -0.201", "H -1.959 -2.499 -0.836", "H -0.689 1.120 2.581", "H 0.195 2.555 1.702", "H -2.193 -0.235 -3.487", "H 2.470 -1.103 -0.361", "H 3.175 -1.967 0.726", "H -1.377 -0.984 -2.391", "H 1.072 -1.964 0.887", "H -1.031 2.994 2.577", "H -0.069 -2.849 1.643"], "saddle 7": ["O 0.309 -1.308 -1.886", "Si -1.110 -1.048 -1.106", "O -1.878 -2.399 -0.633", "O -2.009 -0.155 -2.135", "O -0.754 -0.181 0.256", "Si -0.205 -0.849 1.900", "O -1.624 -1.826 1.959", "O 1.364 0.256 1.685", "F 0.405 -1.361 3.376", "F -0.893 0.513 2.599", "F 0.713 -1.991 1.066", "O 2.343 0.191 -0.764", "O -0.815 2.229 0.062", "O 1.435 2.752 -1.154", "H 0.313 -1.523 -2.831", "H -1.918 -2.445 0.361", "H -2.952 -0.028 -1.950", "H -1.579 -2.514 2.639", "H 1.795 0.227 0.776", "H 1.861 1.862 -1.117", "H -1.580 2.510 -0.467", "H 1.745 -0.414 -1.261", "H -0.808 0.989 0.171", "H 0.015 2.491 -0.455", "H 3.246 -0.132 -0.907", "H 1.350 2.959 -2.098", "H 1.233 1.191 1.914"], "saddle 8": ["O 1.396 0.829 -2.042", "Si 0.543 1.438 -0.805", "O 1.379 2.501 0.110", "O -0.729 2.181 -1.532", "O 0.058 0.185 0.157", "Si -0.646 0.251 1.856", "O -0.008 -1.323 2.095", "O -2.237 -0.543 1.119", "F 0.725 1.088 2.412", "F -1.394 0.281 3.360", "F -1.378 1.709 1.418", "O 2.957 -1.407 -1.598", "O -3.001 0.497 -1.157", "O 0.643 -2.075 -0.440", "H 2.025 0.084 -1.896", "H 1.375 2.292 1.064", "H -1.099 2.964 -1.096", "H -0.164 -1.661 2.986", "H -2.168 -1.507 1.025", "H 0.332 -0.931 -0.196", "H -2.264 1.085 -1.430", "H 3.273 -1.881 -2.385", "H 0.716 -2.416 0.474", "H -3.086 -0.153 -1.872", "H 3.737 -1.301 -1.029", "H 1.562 -2.017 -0.822", "H -2.546 -0.174 0.226"]}, "run_times": ["search by a learned potential (OrbMol-v2) plus a model of solvation (27 atoms): 754 s on 32 vCPUs (AMD EPYC).", "convergence of saddles, with the descents to their ends, by B3LYP-D4 in C-PCM water, in PySCF, 9 runs (27 atoms): 389 to 1,534 s each on 16 vCPUs (AMD EPYC, Intel Xeon).", "relaxation of the lowest candidates by B3LYP-D4 in C-PCM water, in PySCF, 9 runs (27 atoms): 56 to 530 s each on 16 vCPUs (AMD EPYC).", "vibrations by B3LYP-D4 in C-PCM water, in PySCF, 13 runs (27 atoms): 539 to 885 s each on 32 vCPUs (AMD EPYC, Intel Xeon).", "def2-TZVPD single points in PySCF, in four functionals in SMD water, and in ωB97M-V also in C-PCM and a vacuum, 17 runs (27 atoms): 574 to 1,041 s each on 8 vCPUs (AMD EPYC, Intel Xeon).", "search by a learned potential (OrbMol-v2) plus a model of solvation, 3 runs (13 to 14 atoms): 110 to 165 s each on 16 vCPUs (AMD EPYC, Intel Xeon).", "relaxation of the lowest candidates by B3LYP-D4 in C-PCM water, in PySCF (14 atoms): 283 s on 8 vCPUs (AMD EPYC).", "vibrations by B3LYP-D4 in C-PCM water, in PySCF (14 atoms): 184 s on 16 vCPUs (AMD EPYC).", "relaxation of the lowest candidates by B3LYP-D4 in C-PCM water, in PySCF, 5 runs (2 to 13 atoms): 12 to 132 s each on 4 vCPUs (AMD EPYC).", "vibrations by B3LYP-D4 in C-PCM water, in PySCF, 5 runs (2 to 13 atoms): 7 to 180 s each on 4 vCPUs (AMD EPYC).", "def2-TZVPD single points in PySCF, in four functionals in SMD water, and in ωB97M-V also in C-PCM and a vacuum, 6 runs (2 to 14 atoms): 11 to 247 s each on 4 vCPUs (AMD EPYC, Intel Xeon).", "search by a learned potential (OrbMol-v2) plus a model of solvation, 3 runs (2 to 9 atoms): 11 to 208 s each on 4 vCPUs (AMD EPYC)."]}